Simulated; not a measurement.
{"title": "SiH₃* + H* → SiH₄(g), at two neighbouring top atoms (In–SiH₃ and In–H) on otherwise H-covered InN(0001)", "sort": "recombinative desorption", "process": "epitaxy on InN from the vapour, or its doping, pretreatment or contamination", "equation": "SiH₃* + H* → SiH₄(g)", "surface": "H-covered InN(0001): the face that ends in In. Three top atoms in four bear H, except at the reacting site. The site is two neighbouring top atoms (In and In), of which the first bears SiH₃ and the second H. In the equation, * marks a group on the surface.", "series": [{"series": "recombinative desorption, as the crystal changes (reaction: SiH₃* + H* → SiH₄(g); face: (0001); cover of the other sites: H; site: two neighbouring top atoms)", "what_changes": "the crystal", "here": "InN, at two neighbouring top atoms (In–SiH₃ and In–H), with one top atom in four uncovered"}, {"series": "recombinative desorption, as the reaction changes (crystal: InN; face: (0001); cover of the other sites: H; site: two neighbouring top atoms)", "what_changes": "the reaction", "here": "SiH₃* + H* → SiH₄(g), at two neighbouring top atoms (In–SiH₃ and In–H), with one top atom in four uncovered"}, {"series": "recombinative desorption, as the face changes (reaction: SiH₃* + H* → SiH₄(g); crystal: InN; cover of the other sites: H)", "what_changes": "the face", "here": "(0001), at two neighbouring top atoms (In–SiH₃ and In–H), with one top atom in four uncovered"}], "method": {"slab": "The slab has 8 atomic layers, and was built at the bulk's r²SCAN+rVV10 lattice constants. Its lowest two layers are held, as is the underside's ending of H on three dangling bonds in four and BF₃ on the fourth. The top's reconstruction and cover were chosen, and weren't tested against others. For this record DFT relaxed all but the 45 held atoms of the slab's 129 (In₄₈B₃SiN₄₈H₂₀F₉), in a periodic cell of 12.25 by 12.25 Å at 120° (1.30 nm²) that is 27.5 Å high.", "dft": "Plane-wave PAW DFT in our DFT code, with a cutoff of 570 eV (around which the plane waves fade out), a 2×2 mesh of k-points shifted from Γ by 0.5 and 0.5 of a step, Gaussian smearing of 0.02 eV and a dipole correction. Each gas is one molecule in a box, at the same cutoff. Structures were converged on r²SCAN+rVV10's own forces, to 0.03 eV/Å unless a doubt says otherwise, by our optimiser, in which a learned potential only chooses the next point. Each energy is then a single point with a search for lower electronic states, magnetic ones included. The values in HSE06-D3(BJ), rev-vdW-DF2 and RPBE are such single points on r²SCAN+rVV10's structures, and not those methods' own minima or saddles. RPBE has no dispersion term, so can put a state that dispersion binds, as it does a large adsorbed molecule, far too high.", "search": "Paths were searched with the potential PET-MAD (PET-MAD-S 1.6, learned from r²SCAN without spin), with D3(BJ) added. From 1 choice of reacting atoms it relaxed 96 poses with the bonds half made, tried to climb from 3 of them to saddles, and drove the bonds from 10 other starts, and found 13 paths, repeats included. One of the lowest paths was then tried in DFT. Each saddle has a negative curvature in DFT, and was followed down on both sides. A lower path, or another reaction altogether, may exist.", "zero_point_terms": "They are harmonic, from the vibrations of 12 atoms at and around the reacting bonds, with all the others held. Each is for r²SCAN+rVV10's own states, and needn't suit a method whose value is between others."}, "known_errors": ["This sort of step missed our check against measurements. Against 6 measured barriers to the desorption of H₂ from Si, Ge and diamond, and of HCl and HBr from Ge, with zero-point terms added and the lowest of our mechanisms for each, r²SCAN+rVV10 was off by 0.33 eV on average (15% of their mean size), and too high in 4. On the same structures the error was 0.34 eV (15%) in HSE06-D3(BJ), 0.43 eV (19%) in rev-vdW-DF2, 0.49 eV (21%) in RPBE. Of 8 differences over 0.3 eV between those cases, r²SCAN+rVV10 had the right sign in 8, and was off by 0.63 eV (39%) on average. Most of the references rest on desorption peaks with an assumed prefactor, and are uncertain by about 15%. The largest misses, on diamond, are each for one mechanism. ", "In 94 random steps of this kind, a second search with two to four times the tries found a path more than 0.1 eV lower, or one with no barrier, in 6, where barriers averaged 1.0 eV. Six slower ones hadn't ended, and neither search can find a mechanism that wasn't among its routes.", "On our structures, mostly of non-metals, VASP's single points repeated 133 of r²SCAN+rVV10's barriers to 0.008 eV on average (1% of their mean size), and 159 reaction energies to 0.012 eV (1%). A finer k-mesh moved such values by under 0.01 eV on average (under 1%), and by 0.17 eV at most.", "Energies are electronic ones, extrapolated to no smearing, with no zero-point, thermal or entropy terms and no spin–orbit coupling. They hold for this slab and coverage, and the slab's size wasn't varied for this case."], "doubts": ["Some of these results are doubtful; see the notes after them."], "reacting_bonds": {"site_and_mechanism": "the two groups join and leave", "bonds_to_form": ["Si126–H125"], "bonds_to_break": ["In6–Si126", "In3–H125"]}, "outcome": "One saddle was found on the path.", "values": [{"quantity": "barrier", "definition": "The energy of the saddle less that of the surface before the step.", "eV": {"r²SCAN+rVV10": 1.12, "HSE06-D3(BJ)": 1.3, "rev-vdW-DF2": 1.06, "RPBE": 1.21}, "agreement": "The slab's 3 methods with dispersion span 0.24 eV, or 21% of r²SCAN+rVV10's value.", "zero_point_term_to_add_eV": {"r²SCAN+rVV10": -0.04}}, {"quantity": "reverse barrier", "definition": "The energy of the saddle less that of the path's end.", "eV": {"r²SCAN+rVV10": 0.46, "HSE06-D3(BJ)": 0.47, "rev-vdW-DF2": 0.54, "RPBE": 0.58}, "agreement": "The slab's 3 methods with dispersion span 0.08 eV, or 17% of r²SCAN+rVV10's value.", "zero_point_term_to_add_eV": {"r²SCAN+rVV10": -0.08}}, {"quantity": "largest rise", "definition": "Each method's own largest rise from one state to a later one, between the reactants and the products, among the states that it calculated. In r²SCAN+rVV10 it's from the surface before the step to the products apart.", "eV": {"r²SCAN+rVV10": 1.15, "HSE06-D3(BJ)": 1.41, "rev-vdW-DF2": 1.06, "RPBE": 1.21}, "agreement": "The slab's 3 methods with dispersion span 0.35 eV, or 30% of r²SCAN+rVV10's value.", "zero_point_term_to_add_eV": {"r²SCAN+rVV10": 0.0}}, {"quantity": "reaction energy", "definition": "The energy of the products apart less that of the surface before the step. It's negative where the step releases energy. The surface after is the lowest of 2 relaxed forms.", "eV": {"r²SCAN+rVV10": 1.15, "HSE06-D3(BJ)": 1.41, "rev-vdW-DF2": 0.83, "RPBE": 0.5}, "agreement": "The slab's 3 methods with dispersion agree on the sign, and span 0.58 eV, or 50% of r²SCAN+rVV10's value. RPBE, without dispersion, has the same sign as r²SCAN+rVV10.", "zero_point_term_to_add_eV": {"r²SCAN+rVV10": 0.0}}, {"quantity": "reaction energy before anything leaves", "definition": "The energy of the path's end less that of the surface before the step.", "eV": {"r²SCAN+rVV10": 0.66, "HSE06-D3(BJ)": 0.83, "rev-vdW-DF2": 0.52, "RPBE": 0.63}, "agreement": "The slab's 3 methods with dispersion agree on the sign, and span 0.31 eV, or 47% of r²SCAN+rVV10's value. RPBE, without dispersion, has the same sign as r²SCAN+rVV10.", "zero_point_term_to_add_eV": {"r²SCAN+rVV10": 0.04}}, {"quantity": "desorption energy of what leaves", "definition": "The energy of the products apart less that of the path's end. It includes the surface's relaxation afterwards, and no barrier to it was searched for.", "eV": {"r²SCAN+rVV10": 0.49, "HSE06-D3(BJ)": 0.58, "rev-vdW-DF2": 0.31, "RPBE": -0.13}, "agreement": "The slab's 3 methods with dispersion agree on the sign, and span 0.27 eV, or 55% of r²SCAN+rVV10's value. RPBE, without dispersion, has the opposite sign to r²SCAN+rVV10.", "zero_point_term_to_add_eV": {"r²SCAN+rVV10": -0.04}}], "rate_constants": {"about": "log₁₀ of rates in s⁻¹ over one saddle at one site, by harmonic transition-state theory. Each takes its method's energies, and r²SCAN+rVV10's quantum vibrations of the atoms that the zero-point terms cover, with those under 50 cm⁻¹ raised to that. The spread is that of the methods with dispersion. It isn't the whole error, since tunnelling, other paths, anharmonic motion and the other atoms' entropy are left out. None is given where a barrier is too low for the theory, or from a molecule that the method binds by under 3kT. They haven't been checked against measurements, and aren't rates of growth or etching.", "tables": [{"of": "From the surface before the step over the saddle.", "rates": [{"celsius": 400, "log10_per_second": {"r²SCAN+rVV10": 4.2, "HSE06-D3(BJ)": 2.9, "rev-vdW-DF2": 4.7, "RPBE": 3.6}, "spread_in_decades": 1.8}, {"celsius": 550, "log10_per_second": {"r²SCAN+rVV10": 5.7, "HSE06-D3(BJ)": 4.6, "rev-vdW-DF2": 6.1, "RPBE": 5.2}, "spread_in_decades": 1.5}, {"celsius": 700, "log10_per_second": {"r²SCAN+rVV10": 6.7, "HSE06-D3(BJ)": 5.8, "rev-vdW-DF2": 7.1, "RPBE": 6.3}, "spread_in_decades": 1.3}]}, {"of": "Backwards from the path's end over the saddle. The molecule can desorb instead, so this doesn't rank gases by how readily they react.", "rates": [{"celsius": 400, "log10_per_second": {"r²SCAN+rVV10": 8.9, "HSE06-D3(BJ)": 8.8, "rev-vdW-DF2": 8.3, "RPBE": null}, "spread_in_decades": 0.6}, {"celsius": 550, "log10_per_second": {"r²SCAN+rVV10": 9.4, "HSE06-D3(BJ)": 9.4, "rev-vdW-DF2": 8.9, "RPBE": null}, "spread_in_decades": 0.5}, {"celsius": 700, "log10_per_second": {"r²SCAN+rVV10": 9.8, "HSE06-D3(BJ)": 9.8, "rev-vdW-DF2": 9.4, "RPBE": null}, "spread_in_decades": 0.4}]}]}, "notes": ["In HSE06-D3(BJ) the total moment of the saddle and the path's end doesn't fit the number of electrons, since levels are partly filled over the k-points. A state with a gap may lie lower in that method.", "rev-vdW-DF2's values are less sure, since the program warned of the saddle (unconfirmed state).", "RPBE's values are less sure, since the program warned of the saddle (unconfirmed state)."], "states": {"about": "All of these are r²SCAN+rVV10's, unless a key names another method. An atom's number is its place in the cell, and a bonded neighbour is any atom within about 1.3 times the sum of the covalent radii, which at a saddle can be a mere contact. Energies count from the surface before the step, with any arriving gas far away. An imaginary wavenumber is from DFT's curvature along a direction that the optimiser's model gave, so its size is a lower limit. Stiff vibrations are the harmonic ones above 1300 cm⁻¹, of the atoms around the reacting bonds alone. Atoms' moments are Hirshfeld's. A slab's gap and edges are those of the whole thin slab at its k-points, surface states and underside included, so they aren't the material's own. Those points omit Γ, so they can overstate even the slab's gap, and serve only to compare states. Where a molecule has no bound empty level, its LUMO is a state of its box. The dipole is the whole cell's, and is positive where its positive end is on top.", "in_order": [{"state": "the surface before the step", "is": "a minimum", "energy_eV": 0.0, "lengths_Å": {"Si126–H125": 3.39, "In6–Si126": 2.59, "In3–H125": 1.73}, "stiff_vibrations_per_cm": [1771, 2133, 2220, 2231], "bonded_neighbours_Å": {"In3": "H125 1.73, N17 2.18, N13 2.20, N15 2.20", "In6": "N17 2.19, N20 2.20, N16 2.22, Si126 2.59", "H125": "In3 1.73", "Si126": "H127 1.48, H128 1.48, H129 1.50, In6 2.59"}, "bader_charges_e": {"In3": 1.39, "In6": 1.17, "H125": -0.34, "Si126": 1.95}, "gap_eV": {"r²SCAN+rVV10": 1.38, "HSE06-D3(BJ)": 1.98}, "band_edges_from_the_vacuum_eV": {"r²SCAN+rVV10": {"highest_filled": -6.55, "lowest_empty": -5.17}, "HSE06-D3(BJ)": {"highest_filled": -6.98, "lowest_empty": -5.0}}, "dipole_e_Å": 0.83}, {"state": "the path's start", "is": "a minimum", "energy_eV": 0.0, "lengths_Å": {"Si126–H125": 3.25, "In6–Si126": 2.59, "In3–H125": 1.73}}, {"state": "the saddle", "is": "a saddle", "energy_eV": 1.12, "lengths_Å": {"Si126–H125": 1.67, "In6–Si126": 2.92, "In3–H125": 2.0}, "angles_deg": {"In6–Si126–H125": 75, "In3–H125–Si126": 148}, "imaginary_wavenumber_per_cm": 423, "stiff_vibrations_per_cm": [1342, 1912, 2031, 2202], "bonded_neighbours_Å": {"In3": "H125 2.00, N15 2.14, N13 2.14, N17 2.14", "In6": "N20 2.16, N17 2.16, N16 2.17, Si126 2.92", "H125": "Si126 1.67, In3 2.00", "Si126": "H128 1.49, H127 1.51, H129 1.53, H125 1.67, In6 2.92"}, "bader_charges_e": {"In3": 1.43, "In6": 1.27, "H125": -0.57, "Si126": 2.24}, "moments_muB": {"cell": -0.99, "Si126": -0.2, "In6": -0.15, "In3": -0.11}, "gap_eV": {"r²SCAN+rVV10": 0.0, "HSE06-D3(BJ)": 0.0}, "dipole_e_Å": 1.22}, {"state": "the path's end", "is": "a minimum", "energy_eV": 0.66, "lengths_Å": {"Si126–H125": 1.5, "In6–Si126": 4.18, "In3–H125": 2.42}, "stiff_vibrations_per_cm": [2084, 2119, 2253, 2275], "bonded_neighbours_Å": {"In3": "N17 2.10, N13 2.11, N15 2.11", "In6": "N20 2.19, N16 2.20, N17 2.21", "H125": "Si126 1.50", "Si126": "H128 1.48, H127 1.48, H129 1.50, H125 1.50"}, "bader_charges_e": {"In3": 1.47, "In6": 1.06, "H125": -0.7, "Si126": 2.76}, "moments_muB": {"cell": -1.0, "In6": -0.46}, "gap_eV": {"r²SCAN+rVV10": 0.0, "HSE06-D3(BJ)": 0.0}, "dipole_e_Å": 1.45}, {"state": "the surface after the step", "is": "a minimum", "bonded_neighbours_Å": {"In3": "N13 2.12, N17 2.13, N15 2.13", "In6": "N16 2.12, N17 2.12, N20 2.12"}, "bader_charges_e": {"In3": 1.33, "In6": 1.34}, "gap_eV": {"r²SCAN+rVV10": 0.42, "HSE06-D3(BJ)": 0.52}, "band_edges_from_the_vacuum_eV": {"r²SCAN+rVV10": {"highest_filled": -4.63, "lowest_empty": -4.22}, "HSE06-D3(BJ)": {"highest_filled": -4.52, "lowest_empty": -4.0}}, "dipole_e_Å": 1.24}, {"state": "the leaving gas", "is": "a molecule of SiH₄", "lengths_Å": {"Si126–H125": 1.48}, "stiff_vibrations_per_cm": [2238, 2243, 2243, 2244], "bonded_neighbours_Å": {"H125": "Si126 1.48", "Si126": "H129 1.48, H125 1.48, H128 1.48, H127 1.48"}, "bader_charges_e": {"H125": -0.69, "Si126": 2.77}, "homo_lumo_gap_eV": {"r²SCAN+rVV10": 8.81, "HSE06-D3(BJ)": 9.02}}]}, "structures": {"about": "Positions in Å of the reacting groups and the atoms that hold them, with the vacuum along +z. The slab is periodic in its plane, so two bonded atoms may be printed a cell apart. The minima and saddles are r²SCAN+rVV10's.", "the path's start": "In3 1.02 1.79 17.39; In6 4.06 3.52 17.40; N13 2.01 0.01 16.57; N15 -1.01 1.74 16.55; N16 5.14 1.80 16.52; N17 2.04 3.54 16.57; N20 5.11 5.26 16.59; H125 0.95 1.76 19.12; Si126 4.01 2.62 19.83; H127 5.24 2.81 20.63; H128 2.81 2.99 20.63; H129 3.91 1.14 19.54", "the saddle": "In3 1.06 1.78 17.14; In6 4.04 3.51 17.24; N13 2.02 -0.03 16.53; N15 -1.01 1.74 16.60; N16 5.15 1.78 16.55; N17 2.02 3.58 16.49; N20 5.11 5.27 16.61; H125 2.04 2.03 18.86; Si126 3.50 1.97 19.67; H127 4.91 2.40 19.98; H128 2.82 1.94 20.99; H129 3.76 0.54 19.19", "the path's end": "In3 1.04 1.77 16.94; In6 4.09 3.54 17.39; N13 2.03 -0.04 16.52; N15 -1.04 1.74 16.58; N16 5.14 1.79 16.57; N17 2.04 3.58 16.56; N20 5.14 5.28 16.58; H125 1.40 1.35 19.30; Si126 2.50 0.89 20.21; H127 3.16 2.09 20.77; H128 1.95 0.00 21.25; H129 3.48 0.15 19.35"}, "notes_on_the_results": {"doubts": ["In the saddle and the path's end the total moment doesn't fit the number of electrons, since levels are partly filled. That is no true spin state of one reacting site.", "The program warned of the electronic state or energy of the saddle (unconfirmed state).", "The program warned of the electronic state or energy of the path's end (unconfirmed state)."]}, "run_times": ["relaxations with the learned potential PET-MAD and D3(BJ) (129 atoms): 34 s on 8 vCPUs (AMD EPYC).", "search for the step's paths with the learned potential PET-MAD and D3(BJ) (129 atoms): 1,127 s on 16 vCPUs (Intel Xeon).", "r²SCAN+rVV10 relaxation in our DFT code, with the learned potential PET-MAD choosing the steps, 3 runs (124 to 129 atoms): 118 to 665 s each on 16 vCPUs (AMD EPYC, Intel Xeon).", "r²SCAN+rVV10 single point in our DFT code, with a search for lower electronic states, 7 runs (124 to 129 atoms): 389 to 2,108 s each on 16 vCPUs (AMD EPYC, AMD EPYC 9755, Intel Xeon, Intel Xeon 6975P-C).", "r²SCAN+rVV10 search for saddles and their ends in our DFT code, with the learned potential PET-MAD choosing the steps (129 atoms): 6,748 s on 16 vCPUs (Intel Xeon).", "r²SCAN+rVV10 relaxation of a molecule in our DFT code, with the learned potential PET-MAD choosing the steps (5 atoms): 28 s on 8 vCPUs (AMD EPYC).", "r²SCAN+rVV10 single point of a molecule in our DFT code, with a search for lower electronic states (5 atoms): 28 s on 8 vCPUs (AMD EPYC).", "rev-vdW-DF2 single point of a molecule in our DFT code, with a search for lower electronic states (5 atoms): 23 s on 8 vCPUs (AMD EPYC 9755).", "RPBE single point of a molecule in our DFT code, with a search for lower electronic states (5 atoms): 8 s on 8 vCPUs (AMD EPYC 9755).", "HSE06-D3(BJ) single point of a molecule in our DFT code, with a search for lower electronic states (5 atoms): 23 s on 8 vCPUs (AMD EPYC 9755).", "rev-vdW-DF2 single point in our DFT code, with a search for lower electronic states (129 atoms): 164 s on 16 vCPUs (AMD EPYC).", "RPBE single point in our DFT code, with a search for lower electronic states (129 atoms): 113 s on 16 vCPUs (AMD EPYC).", "HSE06-D3(BJ) single point in our DFT code, with a search for lower electronic states (129 atoms): 30 s on one H100.", "rev-vdW-DF2 single points on 3 structures in our DFT code, with a search for lower electronic states (129 atoms): 1,023 s on 16 vCPUs (AMD EPYC).", "RPBE single points on 3 structures in our DFT code, with a search for lower electronic states (129 atoms): 950 s on 16 vCPUs (AMD EPYC).", "HSE06-D3(BJ) single points on 3 structures in our DFT code, with a search for lower electronic states (129 atoms): 158 s on one H100.", "r²SCAN+rVV10 force constants by finite differences in our DFT code, 4 runs (124 to 129 atoms): 814 to 18,121 s each on 16 vCPUs (AMD EPYC, AMD EPYC 9755, Intel Xeon).", "r²SCAN+rVV10 force constants by finite differences in our DFT code (5 atoms): 117 s on 8 vCPUs (AMD EPYC 9755)."]}